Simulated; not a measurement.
{"formula": "K2AgNpO6", "space_group": "I4/mmm", "property": "spin–orbit splittings at the band edges", "method": {"name": "r²SCAN with spin–orbit coupling", "program": "dft", "known_error": "In our tests on 11 semiconductors with no atom heavier than tellurium, r²SCAN's split-off energies were typically 5% under the measured ones (in Carrier and Wei, arXiv:cond-mat/0403409), while its gaps are usually too narrow, and its spin splittings have had only one test against measurement (Sakano et al., arXiv:1205.3005)."}, "notes": ["The bands, and so the gap, were made self-consistent with spin–orbit coupling, with no atom moved.", "The crystal has an inversion, which with time reversal keeps every level twofold, so no band's spins are split.", "Coordinates of k are in the reciprocal axes of the conventional cell.", "The remaining notes are on the crystal's structure and ground state.", "Where empty 5f levels set the gap, that in r²SCAN can be far narrower than a hybrid functional's, and we haven't tested it against measurement."], "caution": "Some of these results are doubtful; see the notes after them.", "structure": {"cell": {"a": 5.736, "c": 9.188}, "sites": [["K", "4d", 0, 0.5, 0.25], ["Ag", "2a", 0, 0, 0], ["Np", "2b", 0, 0, 0.5], ["O", "4e", 0, 0, 0.297], ["O", "8h", 0.2454, 0.2454, 0]], "relaxed_in": "r²SCAN", "starting_structure": "a calculated one from the Alexandria database"}, "values": {"r²SCAN_gap_without_the_coupling_eV": 0.85, "r²SCAN_gap_with_the_coupling_eV": 0.79, "valence_top_at": "zone-boundary point k = (0.5, 0, 0.5)", "conduction_bottom_at": "zone-boundary point k = (0, 0, 1)", "valence_spin_splitting_meV": 0, "valence_spin_splitting_coefficient_α_eV_Å": 0, "conduction_spin_splitting_meV": 0, "conduction_spin_splitting_coefficient_α_eV_Å": 0}, "ground_state": {"method": "r²SCAN", "program": "dft", "energy_above_hull_meV_per_atom": 58, "magnetic_order": "none"}, "notes_on_the_results": {"notes": ["Without the coupling, neither edge is a threefold level that lies clear of the other bands, so no split-off energy is given."]}, "run_times": {"this_property": ["r²SCAN+SOC single point with band energies (10 atoms, 5×5×5 k-mesh, with a search for the band edges over many further k-points): 45 s on 16 vCPUs (Intel Xeon)."]}}